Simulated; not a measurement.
{"formula": "BaNiCuSb2", "space_group": "I-4m2", "property": "plasma frequency and Fermi velocity", "method": {"name": "r²SCAN", "program": "The DFT code and BoltzTraP2 26.3.1", "known_error": "In our tests on 28 metals, its plasma frequencies missed the measured ones by 13% in the median and were mostly too high, most of all in the magnets Fe and FeSn, at 1.7 and 2.6 times the measured."}, "notes": ["BoltzTraP2 interpolated the bands from 399 irreducible k-points. The sums over the Fermi surface are at 300 K, without spin–orbit coupling. The plasma frequency is Drude's, unscreened. All electrons are taken to have one mean free path λ, which isn't calculated. Correlations that make electrons heavier are left out."], "structure": {"cell": {"a": 4.562, "c": 11.212}, "sites": [["Ba", "2a", 0, 0, 0], ["Ni", "2c", 0, 0.5, 0.25], ["Cu", "2d", 0, 0.5, 0.75], ["Sb", "4e", 0, 0, 0.3586]], "relaxed_in": "r²SCAN", "starting_structure": "a calculated one from the Alexandria database"}, "values": {"plasma_frequency_eV": 3.67, "rms_fermi_velocity_1e5_m_per_s": 5.7, "resistivity_times_mean_free_path_1e-16_ohm_m2": 21.5, "lowest_plasma_frequency_eV": 3.02, "highest_plasma_frequency_eV": 3.95, "resistivity_times_mean_free_path_along_best_axis_1e-16_ohm_m2": 19.0, "resistivity_times_mean_free_path_along_worst_axis_1e-16_ohm_m2": 29.1}, "ground_state": {"method": "r²SCAN", "program": "dft", "energy_above_hull_meV_per_atom": 68, "magnetic_order": "none"}, "notes_on_the_results": {"notes": ["The plasma frequency is 3.95 eV in the ab plane and 3.02 along c, with a root mean square of 3.67. On their own k-mesh, these sums have 0.37 states per eV and atom at the Fermi level.", "The resistivity times λ is 19.0 × 10⁻¹⁶ Ω m² in the ab plane and 29.1 along c, with a harmonic mean of 21.5."]}, "run_times": {"this_property": ["r²SCAN single point with band energies, 4 runs (5 atoms, 400 k-points): from 16 s (bands at 66 k-points) to 25 s (bands at 320 k-points) on 4 vCPUs, summing to 86 s.", "r²SCAN single point with band energies (5 atoms, 400 k-points, bands at 399 k-points): 16 s on 16 vCPUs (AMD EPYC).", "BoltzTraP2, band interpolation and Boltzmann transport, 3 runs (5 atoms, 4 bands): from 4 s (66 irreducible k-points) to 6 s (399 irreducible k-points) on 4 vCPUs (AMD EPYC), summing to 16 s.", "Together these used 11 vCPU-minutes."]}}